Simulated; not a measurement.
{"material": "amorphous SiO₂/largely crystalline HfO₂ with an oxide layer of 50% Al and 50% B", "family": "dipole layers between amorphous silica and largely crystalline hafnia", "design": {"dopant": "Al", "codopant": "B", "share": 50}, "added_cations_1e14_per_cm2": {"Al": 3.63, "B": 3.63}, "method": "Learned potentials made this structure. NEP89 quenched the two films, and PET-MAD relaxed them, and then, with every mass set to 25 u, melted the middle of the stack at 5000 K, held it at 3200 K for 4.5 ps, cooled it to 1400 K in 9 ps and then to 100 K, and relaxed it. r²SCAN at 500 eV (PAW, Γ point, dipole correction) then relaxed it for up to 12 steps, towards 0.12 eV/Å. Atoms tagged 0 stayed where the potentials put them, and those tagged 2 moved as one body. The undoped stacks' and crystalline oxides' values were calculated beforehand in the DFT code, with the same PAW files. A threshold shift is the vacuum step of a blank, which is the same stack with a layer of HfO₂, less this stack's.", "check_against_measurements": "This method missed its check: for six elements, differences between mean shifts were 0.32 V off, where 0.25 was allowed and predicting no change gives 0.44. That supports a large change's direction, and not its size. The other quantities are unchecked. Measured with Al alone, in other stacks: +40 mV for each 10¹⁴/cm² (Suarez-Segovia et al., IEEE Electron Device Letters), and +0.12 V for 0.56 nm of its oxide (Zheng et al., IEEE Transactions on Electron Devices, 2022). No measured shift was compared for B.", "limits": "There is no silicon channel, gate metal or fixed charge, and the layer was put at the interface by hand. The potentials have no explicit long-range electrostatics. PET-MAD's energies favour large dipoles more than r²SCAN's do, so it probably exaggerates differences between layers. The slab's free faces can set its gap. The melt's height is fixed by an assumed volume for each oxide, which the added thickness mostly repeats.", "note": "This is one small glass. Its step scatters from glass to glass by 0.6 to 1.2 V, depending on the layer, so only the mean of many is a prediction. A state's shares are as the DFT code divides it among the atoms, and another division would give other shares.", "zero_of_the_shifts": "The blank only adds HfO₂ to HfO₂, which should shift nothing, yet its vacuum step lies 0.26 ± 0.05 V from that of the stack with no layer, for an unknown cause. So the zero of these shifts is unsure by about that much, and those from the blank were mostly more negative than the measured ones.", "threshold_shift_of_all_cells_V": {"mean": 0.003, "standard_error": 0.094, "cells": 128, "mean_from_the_stack_with_no_layer": 0.268}, "r2SCAN": {"vacuum_step_hafnia_less_silica_eV": -2.478, "slab_gap_eV": 3.635, "highest_filled_state_shares": {"O": 0.95, "Si": 0.02, "Hf": 0.01, "B": 0.0, "Al": 0.01}, "lowest_empty_state_shares": {"O": 0.39, "Si": 0.0, "Hf": 0.6, "B": 0.0, "Al": 0.0}, "threshold_shift_V": 1.451, "largest_force_left_eV_per_angstrom": 1.097, "dopants": {"Al": {"effective_coordination_number": 4.24, "oxygen_bond_angstrom": 1.788, "share_of_its_oxygens_on_Si": 0.29, "share_of_its_oxygens_on_Hf": 0.5}, "B": {"effective_coordination_number": 2.97, "oxygen_bond_angstrom": 1.366, "share_of_its_oxygens_on_Si": 0.18, "share_of_its_oxygens_on_Hf": 0.55}}, "Si_O_Si_bridges": 44, "oxygens_on_one_Si": 8, "O_O_bonds": 0}, "structure_from_the_learned_potentials": {"cell_angstrom": [10.5, 10.5, 28.0], "elements": "O Si O Si O O O O O O Si O Si O O O O Si O Si O O O Si O O Si O O O O Si Si Si O O Si O Si O O O O O O O Si Si Si O Si O Si Si O Si O O O O Si O Si Si O O O O O O Si O O Hf O O O O O O O Hf O O Hf O O Hf Hf Hf Hf O O O O O Hf O O O O O Hf O Hf Hf Hf O Hf O Hf Hf O O O Hf O Hf Hf O O O O Hf O O O O O O Hf O O Hf O O Hf O O Hf Hf O O O O O B O B B O O Al O O Al B O O Al O O O Al", "tags": "10001100010110110101101110011001111100011100111000100111100001000000010011211212221112221112221121211221212112211211211221221222211222112112221111111111111111111111", "positions_angstrom": [[1.21, 3.533, 9.706], [8.499, 0.38, 6.236], [6.005, 5.307, 7.829], [9.253, 5.872, 6.772], [8.522, 2.01, 11.161], [7.11, 3.603, 9.528], [2.183, 1.842, 8.017], [8.112, 10.235, 7.68], [0.698, 2.908, 6.097], [6.565, 9.107, 9.368], [9.8, 2.844, 6.944], [9.515, 5.541, 10.797], [0.963, 2.045, 9.136], [5.594, 0.103, 7.21], [4.929, 4.742, 12.551], [6.674, 5.347, 14.456], [1.512, 9.627, 7.686], [7.581, 9.042, 10.653], [10.091, 1.973, 8.28], [9.395, 6.833, 9.743], [4.609, 4.185, 9.823], [7.318, 10.379, 5.224], [6.663, 1.083, 9.468], [4.615, 3.686, 11.406], [8.892, 10.016, 10.759], [7.854, 5.862, 5.939], [1.434, 7.113, 5.922], [0.538, 4.071, 12.209], [2.818, 8.126, 9.62], [1.994, 0.681, 5.657], [9.397, 4.352, 7.31], [1.8, 7.322, 10.617], [2.884, 8.551, 13.27], [1.737, 4.179, 11.088], [10.103, 5.992, 13.673], [6.687, 9.304, 11.952], [5.011, 2.874, 6.022], [5.503, 6.865, 5.721], [4.252, 7.87, 5.729], [8.178, 7.566, 10.486], [4.498, 8.376, 13.072], [0.562, 1.077, 10.389], [9.069, 6.907, 8.035], [4.816, 9.271, 5.013], [0.326, 7.562, 9.969], [2.099, 5.735, 10.789], [7.068, 2.277, 10.475], [2.5, 8.381, 8.078], [2.096, 2.129, 6.413], [8.59, 2.023, 6.214], [5.986, 8.957, 13.354], [5.71, 4.23, 5.44], [5.738, 3.947, 8.705], [9.726, 5.06, 12.361], [5.77, 2.503, 11.469], [9.686, 0.836, 11.301], [3.021, 3.302, 11.581], [1.685, 7.072, 7.542], [0.053, 6.23, 5.804], [9.991, 10.393, 5.93], [1.025, 9.971, 6.156], [5.704, 2.317, 17.138], [6.66, 10.376, 8.392], [6.28, 5.552, 6.228], [3.852, 8.416, 7.196], [5.303, 1.534, 5.14], [3.381, 3.003, 5.988], [5.571, 2.79, 7.566], [1.128, 8.597, 5.327], [2.624, 10.153, 13.354], [5.718, 0.02, 5.587], [2.946, 6.941, 5.236], [1.074, 2.583, 19.202], [8.168, 9.257, 17.599], [6.365, 9.229, 21.167], [6.541, 1.869, 14.992], [1.126, 7.918, 19.139], [6.363, 3.982, 21.168], [1.005, 4.29, 15.563], [8.116, 3.656, 22.979], [8.115, 8.907, 22.98], [4.613, 5.096, 21.462], [9.932, 3.002, 17.382], [1.47, 0.047, 19.04], [9.74, 1.59, 18.837], [9.864, 9.23, 21.163], [1.122, 1.214, 22.927], [8.114, 10.345, 21.454], [1.172, 4.045, 17.725], [2.896, 1.54, 18.969], [8.274, 4.235, 17.573], [9.867, 1.255, 20.972], [4.616, 1.214, 22.926], [2.861, 3.983, 21.169], [7.005, 7.541, 16.942], [10.264, 0.764, 12.823], [4.615, 10.344, 21.454], [2.837, 2.867, 17.399], [1.112, 3.654, 22.987], [6.993, 10.462, 16.423], [5.889, 10.311, 14.252], [6.364, 6.506, 20.977], [2.864, 7.76, 22.558], [8.325, 5.344, 19.24], [2.863, 2.507, 22.554], [4.534, 4.07, 17.72], [9.864, 2.509, 22.555], [2.916, 5.479, 17.275], [1.048, 9.342, 17.416], [1.11, 8.907, 22.981], [1.114, 5.094, 21.461], [9.943, 6.841, 18.857], [8.123, 7.906, 19.156], [2.866, 1.26, 20.966], [7.85, 0.085, 19.244], [2.974, 6.94, 18.839], [4.61, 3.654, 22.982], [6.358, 6.736, 18.804], [1.342, 0.873, 14.075], [9.867, 3.979, 21.168], [8.107, 1.217, 22.924], [1.067, 5.345, 19.276], [1.12, 6.466, 22.93], [1.113, 10.346, 21.453], [4.749, 7.846, 18.831], [2.869, 6.51, 20.974], [2.862, 9.234, 21.172], [9.864, 6.506, 20.977], [8.116, 6.466, 22.932], [7.911, 2.635, 18.785], [6.186, 1.36, 18.896], [6.362, 1.256, 20.968], [4.615, 8.904, 22.98], [6.365, 7.758, 22.559], [2.178, 2.666, 14.31], [9.873, 8.174, 17.203], [9.864, 7.762, 22.556], [4.563, 5.391, 19.312], [2.556, 7.952, 17.053], [6.362, 2.509, 22.552], [8.116, 5.096, 21.459], [4.614, 6.463, 22.936], [4.55, 0.208, 19.227], [6.38, 5.019, 17.492], [2.959, 4.985, 14.554], [9.977, 5.571, 17.128], [2.095, 3.943, 14.727], [4.735, 6.465, 15.402], [5.749, 2.599, 15.789], [6.519, 0.478, 15.24], [9.754, 0.108, 17.571], [2.353, 7.707, 14.514], [4.796, 4.978, 14.258], [4.966, 3.66, 15.494], [6.926, 7.978, 14.185], [10.12, 5.32, 15.283], [7.826, 4.68, 14.186], [1.295, 0.048, 15.847], [2.0, 8.044, 12.016], [6.422, 6.906, 15.409], [4.634, 2.762, 19.288], [8.572, 4.415, 15.356], [8.325, 4.39, 12.945], [3.021, 6.698, 15.754]]}, "structure_after_r2SCAN": {"cell_angstrom": [10.5, 10.5, 28.0], "elements": "O Si O Si O O O O O O Si O Si O O O O Si O Si O O O Si O O Si O O O O Si Si Si O O Si O Si O O O O O O O Si Si Si O Si O Si Si O Si O O O O Si O Si Si O O O O O O Si O O Hf O O O O O O O Hf O O Hf O O Hf Hf Hf Hf O O O O O Hf O O O O O Hf O Hf Hf Hf O Hf O Hf Hf O O O Hf O Hf Hf O O O O Hf O O O O O O Hf O O Hf O O Hf O O Hf Hf O O O O O B O B B O O Al O O Al B O O Al O O O Al", "tags": "10001100010110110101101110011001111100011100111000100111100001000000010011211212221112221112221121211221212112211211211221221222211222112112221111111111111111111111", "positions_angstrom": [[1.189, 3.607, 9.599], [8.499, 0.38, 6.236], [6.005, 5.307, 7.829], [9.253, 5.872, 6.772], [8.479, 1.981, 11.167], [7.077, 3.614, 9.574], [2.183, 1.842, 8.017], [8.112, 10.235, 7.68], [0.698, 2.908, 6.097], [6.559, 9.109, 9.374], [9.8, 2.844, 6.944], [9.451, 5.482, 10.631], [0.966, 2.08, 9.112], [5.594, 0.103, 7.21], [4.849, 4.792, 12.338], [6.592, 5.124, 14.281], [1.512, 9.627, 7.686], [7.614, 9.074, 10.625], [10.091, 1.973, 8.28], [9.35, 6.834, 9.689], [4.538, 4.164, 9.738], [7.318, 10.379, 5.224], [6.655, 1.084, 9.461], [4.528, 3.648, 11.288], [8.945, 10.018, 10.66], [7.854, 5.862, 5.939], [1.434, 7.113, 5.922], [0.444, 4.011, 12.099], [2.819, 8.083, 9.608], [1.994, 0.681, 5.657], [9.397, 4.352, 7.31], [1.734, 7.336, 10.571], [2.89, 8.63, 13.031], [1.674, 4.195, 11.014], [9.917, 5.915, 13.501], [6.771, 9.462, 11.952], [5.011, 2.874, 6.022], [5.503, 6.865, 5.721], [4.252, 7.87, 5.729], [8.179, 7.579, 10.502], [4.464, 8.345, 12.675], [0.572, 1.158, 10.404], [9.069, 6.907, 8.035], [4.816, 9.271, 5.013], [0.279, 7.55, 9.906], [2.05, 5.767, 10.852], [7.024, 2.265, 10.485], [2.5, 8.381, 8.078], [2.096, 2.129, 6.413], [8.59, 2.023, 6.214], [5.954, 8.781, 13.153], [5.71, 4.23, 5.44], [5.738, 3.947, 8.705], [9.615, 4.989, 12.17], [5.68, 2.469, 11.432], [9.679, 0.844, 11.255], [2.938, 3.28, 11.493], [1.685, 7.072, 7.542], [0.053, 6.23, 5.804], [9.991, 10.393, 5.93], [1.025, 9.971, 6.156], [6.23, 2.621, 16.805], [6.66, 10.376, 8.392], [6.28, 5.552, 6.228], [3.852, 8.416, 7.196], [5.303, 1.534, 5.14], [3.381, 3.003, 5.988], [5.571, 2.79, 7.566], [1.128, 8.597, 5.327], [2.771, 10.25, 13.178], [5.718, 0.02, 5.587], [2.946, 6.941, 5.236], [1.065, 2.463, 18.854], [8.097, 9.12, 17.31], [6.29, 9.081, 20.79], [6.158, 1.523, 14.713], [1.004, 7.796, 18.819], [6.288, 3.835, 20.791], [0.917, 4.197, 15.267], [8.041, 3.508, 22.602], [8.04, 8.76, 22.603], [4.538, 4.949, 21.085], [9.843, 2.871, 17.094], [1.274, -0.045, 18.735], [9.767, 1.409, 18.483], [9.789, 9.083, 20.786], [1.047, 1.066, 22.55], [8.039, 10.198, 21.076], [1.095, 3.9, 17.393], [2.861, 1.38, 18.567], [8.044, 3.948, 17.285], [9.792, 1.108, 20.595], [4.541, 1.066, 22.549], [2.786, 3.836, 20.792], [6.867, 7.624, 16.584], [10.23, 0.718, 12.787], [4.541, 10.196, 21.077], [2.802, 2.782, 17.052], [1.037, 3.506, 22.61], [6.625, 10.53, 16.551], [5.785, 9.756, 14.468], [6.29, 6.359, 20.6], [2.789, 7.612, 22.181], [8.19, 5.17, 18.897], [2.789, 2.36, 22.177], [4.507, 4.014, 17.357], [9.79, 2.362, 22.178], [2.846, 5.376, 16.939], [0.933, 9.207, 17.115], [1.035, 8.76, 22.604], [1.039, 4.947, 21.084], [9.836, 6.663, 18.493], [8.057, 7.769, 18.826], [2.792, 1.113, 20.589], [7.847, -0.094, 18.936], [2.852, 6.812, 18.503], [4.535, 3.506, 22.605], [6.262, 6.689, 18.47], [1.395, 0.844, 13.921], [9.792, 3.832, 20.79], [8.032, 1.07, 22.547], [0.993, 5.225, 18.906], [1.046, 6.319, 22.553], [1.038, 10.199, 21.076], [4.617, 7.729, 18.524], [2.794, 6.362, 20.597], [2.788, 9.087, 20.795], [9.789, 6.358, 20.6], [8.041, 6.318, 22.555], [7.934, 2.435, 18.642], [6.21, 1.188, 18.453], [6.288, 1.109, 20.591], [4.541, 8.756, 22.603], [6.29, 7.61, 22.182], [2.207, 2.624, 14.098], [9.784, 8.019, 16.87], [9.79, 7.615, 22.179], [4.48, 5.248, 18.964], [2.442, 7.838, 16.762], [6.287, 2.361, 22.175], [8.041, 4.948, 21.082], [4.54, 6.316, 22.559], [4.49, 0.087, 18.86], [6.287, 5.163, 17.101], [2.868, 4.964, 14.288], [9.779, 5.397, 16.812], [2.031, 3.903, 14.456], [4.676, 6.374, 15.132], [5.793, 2.569, 15.494], [6.211, 0.246, 15.239], [9.634, -0.011, 17.115], [2.423, 7.758, 14.271], [4.711, 4.898, 14.034], [4.864, 3.507, 15.2], [6.851, 7.598, 13.731], [9.953, 5.119, 15.038], [7.729, 4.477, 13.93], [1.393, 0.019, 15.696], [1.825, 8.21, 11.898], [6.382, 6.733, 15.138], [4.637, 2.577, 18.752], [8.486, 4.085, 15.05], [8.203, 4.276, 12.67], [2.958, 6.635, 15.446]]}, "run_times": ["melt and quench of 2 cells with the learned potential PET-MAD, 64 runs (164 atoms): 2,103 to 6,297 s each on 4 vCPUs (AMD EPYC, Intel Xeon).", "r²SCAN relaxation, 128 runs (164 atoms): 118 to 925 s each on 16 vCPUs (AMD EPYC, Intel Xeon).", "HSE06 single point, 4 runs (164 atoms): 369 to 558 s each on 16 vCPUs (AMD EPYC)."]}